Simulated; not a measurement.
{"formula": "NaCeTi2O6", "space_group": "Pmn2_1", "property": "refractive index and optical absorption", "method": {"name": "r²SCAN+U by independent particles, moved to HSE06's gap, without excitons, local fields, phonons or spin–orbit coupling", "program": "dft", "known_error": "We have no test on magnets, and in our tests on 54 other crystals with direct gaps over 1.2 eV, it missed the refractive index measured below the gap by 3% on average."}, "notes": ["Spin–orbit coupling, which is left out, splits a partly filled f shell, and may change the gap and this spectrum markedly.", "The onsets share the error of HSE06's gap. We have no test on such magnets, and in our tests on 44 magnetic insulators of 3d metals HSE06 missed the measured gap by 0.7 eV on average.", "The remaining notes are on the crystal's structure and ground state.", "In our tests on UO₂, CeO₂ and CeF₃, the gap in r²SCAN+U was about 1 to 3 eV too narrow (against the measured gaps in Chen and Kaltsoyannis, J. Phys. Chem. C 126, 11426, 2022; Lukens et al., Chemical Science, 2023; and Itoh et al., Journal of Luminescence, 2009).", "r²SCAN+U can choose the wrong magnetic order, or give one to a crystal that really has none."], "caution": "Some of these results are doubtful; see the notes after them.", "values": {"refractive_index_at_long_wavelengths": 2.29, "electronic_permittivity": 5.24, "refractive_index_at_589_nm": 2.53, "refractive_index_at_589_nm_by_polarisation": {"along a": 2.56, "along b": 2.54, "along c": 2.49}, "birefringence_at_long_wavelengths": 0.006, "birefringence_at_589_nm": 0.073, "abbe_number": null, "onset_of_direct_absorption_at_1_per_μm_eV": 1.97, "onset_above_band_gap_eV": 0.04, "onset_of_direct_absorption_at_10_per_μm_eV": 4.46, "direct_absorption_at_589_nm_per_μm": 3.9, "efficiency_of_an_ideal_solar_cell_0.5_μm_thick_by_direct_absorption_percent": 22.6}, "structure": {"cell": {"a": 7.694, "b": 5.466, "c": 5.424}, "sites": [["Na", "2a", 0, 0.2249, 0], ["Ce", "2a", 0, 0.7168, 0.4895], ["Ti", "4b", 0.2487, 0.2459, 0.4937], ["O", "2a", 0, 0.261, 0.5623], ["O", "2a", 0, 0.7629, 0.9279], ["O", "4b", 0.2142, 0.9646, 0.283], ["O", "4b", 0.2161, 0.4691, 0.2176]], "relaxed_in": "r²SCAN+U (U = 1 eV on Ce and 1.4 eV on Ti)", "starting_structure": "a guess, made by putting other elements into another crystal's structure, and relaxing or resizing it with learned potentials"}, "ground_state": {"method": "r²SCAN+U", "program": "dft", "energy_above_hull_meV_per_atom": 0, "magnetic_order": "antiferromagnetic", "kind_of_order_is_decided_in_this_method": false}, "notes_on_the_results": {"notes": ["Every transition is moved up by 1.20 eV, which makes the least direct gap 1.94 eV, as in HSE06. That is also its band gap, to within 0.02 eV.", "The transition across r²SCAN+U's least direct gap, at Γ, is weak: its Kane energy 2|p|²/m is 0.02 eV, as a mean over polarisations (0.00 along a, 0.00 along b and 0.07 along c). The first transition at that point whose mean Kane energy is 1 eV or more lies 2.28 eV higher.", "Some polarisation reaches 1 per μm at 1.95 eV, and at 2.03 eV all of them do, a spread of 0.08 eV. By axis, it is first reached at 2.03 eV along a, 1.97 eV along b and 1.95 eV along c.", "Up to 9 eV, the mean ε₂, smoothed by 0.1 eV, has peaks of 1.3 at 2.5 eV and 8.4 at 6.0 eV.", "Light of 589 nm lies above the direct gap, so the index there is the real part of a complex one, which we haven't tested and which can change fast with the wavelength. The mean index doesn't rise from 656 nm to 486, where it is 2.48 and 2.36, so it has no Abbe number.", "Sunlight (AM1.5G) offers 16.2 mA/cm² above the band gap of 1.93 eV, of which a film 500 nm thick on a mirror, with no reflection at its front, absorbs 15.0. With only the radiative loss of a perfect absorber with that gap, a film's efficiency would be 22.6%. That is as uncertain as the absorption near the edge.", "The shift exceeds the gap that it corrects, so the strength of the absorption near the edge is uncertain. Where that absorption is strong, the index is uncertain too, even at long wavelengths. In a magnet one shift for all transitions is crude, and those within an ion's own shell, which colour many such crystals, are missing. r²SCAN+U misplaces the f levels of Ce, so the transitions from or to them are unreliable.", "The remaining notes are on the crystal's structure and ground state.", "The magnetic order is undecided, since the lowest states are too close to rank with confidence.", "The gap depends on the order: in r²SCAN+U and on the same k-points, another state, with a net moment of 1.0 μB per formula unit, has a gap that is 0.11 eV narrower."]}, "run_times": {"this_property": ["HSE06 single point with band energies (20 atoms, 32 k-points, bands at 3 k-points, spin-polarised): 4.5 min on 16 vCPUs (AMD EPYC).", "r²SCAN+U single point with independent-particle optics, 2 runs (20 atoms, 200 k-points, spin-polarised): 3.2 min (1 k-point for the optics, 70 empty bands) and 30 min (97 empty bands, k·p interpolation between the k-points) on 16 vCPUs (Intel Xeon).", "Together these used 10 vCPU-hours."]}}